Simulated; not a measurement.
{"formula": "HgGe2S2", "space_group": "R-3m", "property": "electric field gradients and quadrupole couplings", "method": {"name": "r²SCAN+rVV10", "program": "dft", "known_error": "These runs use's own PAW data, which differ from the ground state's."}, "notes": ["The gradients are for atoms at rest. Vzz is the tensor's principal value of largest size. A coupling is the size of eQVzz/h, for the isotope's tabulated quadrupole moment Q (Stone, IAEA, INDC(NDS)-0833, 2021).", "Spin–orbit coupling is left out, which can move the gradients at and beside Hg. In our tests it moved some heavy elements' by next to nothing, and Bi's in Bi₂Se₃ by over half.", "We haven't compared a gradient at Hg with measurement, so the known error doesn't cover it."], "caution": "The crystal's structure or ground state is in some doubt; see the notes after the results.", "values": {"sites": {"Hg": {"Vzz_1e21_V_per_m2": 3.22, "asymmetry": 0.0, "Vzz_axis": "along c", "isotope": "201Hg", "quadrupole_coupling_size_MHz": 30.2, "highest_NQR_line_MHz": 15.1}, "Ge": {"Vzz_1e21_V_per_m2": -6.65, "asymmetry": 0.0, "isotope": "73Ge", "quadrupole_coupling_size_MHz": 31.5, "highest_NQR_line_MHz": 5.26}, "S": {"Vzz_1e21_V_per_m2": -5.02, "asymmetry": 0.0, "isotope": "33S", "quadrupole_coupling_size_MHz": 8.42, "highest_NQR_line_MHz": 4.21}}}, "structure": {"cell": {"a": 3.584, "c": 31.254}, "sites": [["Hg", "3a", 0, 0, 0], ["Ge", "6c", 0, 0, 0.1985], ["S", "6c", 0, 0, 0.4283]], "relaxed_in": "r²SCAN+rVV10", "starting_structure": "a calculated one from the Alexandria database"}, "ground_state": {"method": "r²SCAN+rVV10", "program": "dft", "energy_above_hull_meV_per_atom": 58, "magnetic_order": "none"}, "notes_on_the_results": {"notes": ["The remaining notes are on the crystal's structure and ground state.", "In r²SCAN+rVV10, a gap as narrow as this crystal's is often half the real one, or less."]}, "run_times": {"this_property": ["r²SCAN+rVV10 single point with electric field gradients (5 atoms, 432 k-points): 18 s on 4 vCPUs (Intel Xeon)."]}}